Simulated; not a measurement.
{"formula": "EuCl2", "space_group": "Pnma", "property": "Bader charges", "method": {"name": "r²SCAN+rVV10, with Bader's analysis of the density", "program": "our DFT code", "known_error": "In our tests on over 100 crystals, our DFT code's and VASP's mean charges of an element differed by 0.01 e in the median, and by about 0.3 e at most, in perchlorates, where our DFT code's match a calculation with all the electrons."}, "notes": ["A Bader charge is not an oxidation state: in a salt it's usually smaller, and in an alloy it also counts how the atoms share the space.", "Our own script averages the atoms' charges, and gives any maximum of the density on a bond between two like atoms of a non-metal or metalloid to those atoms.", "The remaining notes are on the crystal's structure and ground state.", "r²SCAN can make the volume of a compound of divalent Eu 5% too small.", "Going by its formulas, the lowest mixture of competing phases holds more trivalent Eu than the crystal does. r²SCAN binds that ion too weakly, and so puts the crystal too low against that mixture, by up to about 30 meV per atom.", "r²SCAN puts europium's filled 4f states too high, so the real gap may be much wider than r²SCAN's.", "r²SCAN+rVV10 can choose the wrong magnetic order, or give one to a crystal that really has none."], "structure": {"cell": {"a": 7.447, "b": 4.435, "c": 8.902}, "sites": [["Eu", "4c", 0.2496, 0.25, 0.118], ["Cl", "4c", 0.0248, 0.25, 0.8334], ["Cl", "4c", 0.1435, 0.25, 0.4291]], "relaxed_in": "r²SCAN+rVV10", "starting_structure": "a calculated one from the Materials Project"}, "values": {"mean_charges_e": {"Eu": 1.6, "Cl": -0.8}, "mean_basin_volumes_Å3": {"Eu": 19.7, "Cl": 26.9}}, "ground_state": {"method": "r²SCAN+rVV10", "program": "our DFT code", "energy_above_hull_meV_per_atom": 0, "magnetic_order": "ferromagnetic"}, "run_times": {"this_property": ["Our DFT code, r²SCAN+rVV10 single point with Bader charges (12 atoms, 160 k-points, spin-polarised): 35 s on 16 vCPUs (AMD EPYC)."]}}